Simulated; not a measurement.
{"formula": "Rb2KMgF6", "space_group": "I4/m", "property": "magnetic ground state among collinear orders", "method": {"name": "r²SCAN", "program": "dft", "known_error": "On oxides and halides that come out as metals without a U in our tests, it told rightly whether a magnet has a net moment or is an antiferromagnet in 25 of 44, and gave moments to 32 of 38 that have no magnetic order. Its competing phases and elements may have used any of our builds. Put on one zero, their energies agreed within 0.13 meV per atom in nine of ten, but about one magnetic run in fifty ended in another state."}, "notes": ["The moments are spins alone, and a site's is that within a sphere whose radius is about 0.4 of its atom's shortest bond.", "A label such as F1 counts that element's sites, in the structure's order.", "r²SCAN can give a metal moments that are too large, or that the real one lacks, and can choose the wrong order."], "caution": "Some of these results are doubtful; see the notes after them.", "structure": {"cell": {"a": 6.227, "c": 9.05}, "sites": [["Rb", "4d", 0, 0.5, 0.25], ["K", "2a", 0, 0, 0], ["Mg", "2b", 0, 0, 0.5], ["F", "4e", 0, 0, 0.281], ["F", "8h", 0.2321, 0.3346, 0]], "relaxed_in": "r²SCAN", "starting_structure": "a calculated one from the Alexandria database"}, "values": {"magnetic_order": "ferromagnetic", "kind_of_order_is_decided_in_this_method": false, "net_moment_μB_per_formula_unit": 1.0, "magnetisation_T": 0.066, "site_moments_μB": {"F1": 0.14, "F2": 0.17}, "spin_polarisation_at_fermi_level_percent": -100, "whole_band_gap_of_the_insulating_spin_eV": 7.85, "list_of_orders": [{"order": "parallel spins", "energy_meV_per_magnetic_atom": 0}, {"order": "spins opposed in all of the F2–F2 pairs at 3.55 Å and half at 4.65 Å", "energy_meV_per_magnetic_atom": 0.9}, {"order": "parallel spins on F2 with F1 opposed (0.2 μB on only half of the F)", "energy_meV_per_magnetic_atom": 3.5}, {"order": "spins opposed in none of the F2–F2 pairs at 3.55 Å and all at 4.65 Å", "energy_meV_per_magnetic_atom": 3.6}]}, "ground_state": {"method": "r²SCAN", "program": "dft", "energy_above_hull_meV_per_atom": 83}, "notes_on_the_results": {"notes": ["By their coarse meshes of k-points, the list's energies can be several meV off.", "The polarisation is averaged over about 0.1 eV, and is negative since it favours the minority spin.", "The magnetic order is undecided, since the lowest states are too close to rank with confidence. One of them has opposed spins and no net moment, and the values are for another.", "This is the lowest state found from eight collinear starts. The list's distances and energies, per F, are from rougher runs with fewer k-points, on the structure relaxed from parallel spins. With the two compared states relaxed and with the full k-points, the best other state lies 0.6 meV per F higher. The list leaves out the state without moments, which lies at +18.4.", "It is a half-metal, with its gap in the majority spin. The crystal's carriers and moments are those of holes in its anions' p bands. A functional without exact exchange spreads such holes too far, and so can a hybrid on the same symmetric structure. A real crystal would probably trap them, on single anions or in bonds between two, and not be a magnetic metal."]}}